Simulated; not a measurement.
{"formula": "FrK2Sc(PO4)2", "space_group": "P-3m1", "property": "refractive index and optical absorption", "method": {"name": "r²SCAN by independent particles, moved to HSE06's gap, without excitons, local fields, phonons or spin–orbit coupling", "program": "dft", "known_error": "In our tests on 54 crystals with direct gaps over 1.2 eV, it missed the refractive index measured below the gap by 3% on average, while Abbe numbers were about a quarter too high, and absorption near the edge was often only half the measured."}, "notes": ["The onsets share the error of HSE06's gap. In our tests on 19 crystals other than halides to which it gave over 6 eV, HSE06 missed the measured gap, mostly an edge of absorption, by 0.65 eV on average, and was usually too narrow.", "The remaining notes are on the crystal's structure and ground state.", "Nearly all the compounds of Fr from which the hull is built are copies of like elements' compounds, so a missing competing phase is likelier than usual.", "The gap in r²SCAN is typically 20 to 30% too narrow, by our tests."], "structure": {"cell": {"a": 5.515, "c": 7.974}, "sites": [["Fr", "1a", 0, 0, 0], ["K", "2d", "1/3", "2/3", 0.2548], ["Sc", "1b", 0, 0, 0.5], ["P", "2d", "1/3", "2/3", 0.7163], ["O", "2d", "1/3", "2/3", 0.9062], ["O", "6i", 0.1809, 0.8191, 0.6494]], "relaxed_in": "r²SCAN", "starting_structure": "a guess, made by putting other elements into another crystal's structure, with its cell estimated from like compounds, by learned potentials and a fit to DFT's volumes"}, "values": {"refractive_index_at_long_wavelengths": 1.67, "electronic_permittivity": 2.79, "refractive_index_at_589_nm": 1.69, "refractive_index_at_589_nm_by_polarisation": {"across c": 1.69, "along c": 1.68}, "birefringence_at_long_wavelengths": 0.013, "birefringence_at_589_nm": 0.014, "abbe_number": 61, "onset_of_direct_absorption_at_1_per_μm_eV": 6.37, "onset_above_band_gap_eV": 0.21, "onset_of_direct_absorption_at_10_per_μm_eV": 6.68, "direct_absorption_at_589_nm_per_μm": 0, "efficiency_of_an_ideal_solar_cell_0.5_μm_thick_by_direct_absorption_percent": 0.0}, "ground_state": {"method": "r²SCAN", "program": "dft", "energy_above_hull_meV_per_atom": 0, "magnetic_order": "none"}, "notes_on_the_results": {"notes": ["Every transition is moved up by 1.42 eV, which makes the least direct gap 6.28 eV, as in HSE06. The band gap in HSE06 is 6.16 eV, and without phonons nothing is absorbed between the two.", "The transition across r²SCAN's least direct gap, at A, is forbidden or nearly so: its Kane energy 2|p|²/m is under 0.01 eV. The first transition at that point whose mean Kane energy is 1 eV or more lies 0.61 eV higher.", "Some polarisation reaches 1 per μm at 6.35 eV, and at 6.47 eV all of them do, a spread of 0.12 eV. By axis, it is first reached at 6.35 eV across c and 6.47 eV along c.", "Up to 13 eV, the mean ε₂, smoothed by 0.1 eV, has peaks of 2.1 at 7.2 eV, 1.3 at 8.4 eV, 2.7 at 10.3 eV and 2.8 at 12.0 eV."]}, "run_times": {"this_property": ["HSE06 single point with band energies (14 atoms, 36 k-points, bands at 3 k-points): 32 s on 16 vCPUs (Intel Xeon).", "r²SCAN single point with independent-particle optics, 2 runs (14 atoms, 100 k-points): 25 s (1 k-point for the optics, 33 empty bands) and 8.3 min (50 empty bands, k·p interpolation between the k-points) on 4 vCPUs (Intel Xeon).", "Together these used 43 vCPU-minutes."]}}